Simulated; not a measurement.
{"formula": "MgGa2GeO6", "space_group": "C2/c", "property": "relaxed structure and formation energy", "method": {"name": "r²SCAN", "program": "dft", "known_error": "On oxides and halides in our tests, it missed measured formation enthalpies by 0.07 eV per atom and volumes by 1% on average. Its competing phases and elements may have used any of our builds. Put on one zero, their energies agreed within 0.13 meV per atom in nine of ten, but about one magnetic run in fifty ended in another state."}, "notes": ["A learned potential took the relaxation's first steps, and DFT finished it. No distortion of lower symmetry was looked for, except any that an order of spins or orbitals brings, so the crystal may be unstable against one.", "The hull is built from a list of measured and predicted phases of these elements, in the same method. Most of those were relaxed by a learned potential and then loosely by DFT, which in a few left the potential's cell as it was.", "A label such as O1 counts that element's sites, in the structure's order.", "Our list of phases has no other structure of this formula, so none was compared.", "The gap in r²SCAN is typically 20 to 30% too narrow, by our tests."], "values": {"formation_energy_eV_per_atom": -2.095, "energy_above_hull_meV_per_atom": 126, "cohesive_energy_eV_per_atom": 4.93, "band_gap_eV": 2.97, "gap_is_direct": true, "least_direct_gap_eV": 2.97, "density_g_per_cm3": 4.69, "volume_Å3_per_atom": 11.77, "magnetic_order": "none", "dimensions_of_bonding": 3, "is_polar": false, "nearest_neighbours_Å": {"Ge–O": 1.75, "Ga–O": 1.84, "Mg–O": 2.12}, "neighbours": {"Mg": "6 O (2 at 2.12, 2 at 2.22 and 2 at 2.26 Å)", "Ga": "5 O at 1.84 to 2.12 Å [distorted GaO₅ trigonal bipyramid]", "Ge": "4 O (2 at 1.75 and 2 at 1.78 Å) [GeO₄, with angles of 96, 101, 109 and 139°]", "O1": "1 Ge at 1.75 Å, 1 Ga at 1.88 Å (Ge–O–Ga 127°) and 1 Mg at 2.22 Å", "O2": "3 Ga (2 at 1.84 and 1 at 2.12 Å, the nearest two 123° apart)", "O3": "1 Ge at 1.78 Å, 1 Ga at 1.97 Å and 2 Mg at 2.12 and 2.26 Å"}, "shortest_distances_of_other_pairs_Å": {"Mg–Ge": 2.89, "Ga–Ga": 2.92, "Ga–Ge": 3.25, "Mg–Mg": 3.42, "Mg–Ga": 3.5}, "lowest_mixture_of_other_formulas": [{"formula": "MgGa2O4", "space_group": "P4_122", "share_of_atoms": 0.7, "formation_energy_eV_per_atom": -2.393, "structure_is_from": "OQMD"}, {"formula": "GeO2", "space_group": "P4_2/mnm", "share_of_atoms": 0.3, "formation_energy_eV_per_atom": -1.818, "structure_is_from": "the Materials Project"}], "energy_above_that_mixture_meV_per_atom": 126}, "structure": {"cell": {"a": 9.076, "b": 10.339, "c": 5.5, "beta": 114.21}, "sites": [["Mg", "4e", 0, 0.0986, 0.25], ["Ga", "8f", 0.1383, 0.4182, 0.1787], ["Ge", "4e", 0, 0.8155, 0.25], ["O", "8f", 0.1076, 0.2434, 0.0726], ["O", "8f", 0.1174, 0.4293, 0.4961], ["O", "8f", 0.1234, 0.0747, 0.6673]], "relaxed_in": "r²SCAN", "before_relaxation": {"source": "a calculated one from the Alexandria database", "space_group": "C2/c", "cell": {"a": 9.216, "b": 10.49, "c": 5.575, "beta": 114.26}, "sites": [["Mg", "4e", 0, 0.0984, 0.25], ["Ga", "8f", 0.1383, 0.4184, 0.1781], ["Ge", "4e", 0, 0.8152, 0.25], ["O", "8f", 0.1063, 0.2438, 0.0722], ["O", "8f", 0.1181, 0.4304, 0.4947], ["O", "8f", 0.1225, 0.075, 0.6664]]}}, "notes_on_the_results": {"notes": ["Through its 6 O, Mg shares edges with 2 Mg and 3 Ge, and corners with 6 Ga. Through its 5 O, Ga shares edges with 2 Ga, and corners with 3 Mg, 2 Ga (Ga–O–Ga 123°) and 2 Ge. Through its 4 O, Ge shares edges with 3 Mg, and corners with 4 Ga.", "The formation energy is relative to hcp Mg, α-Ga, diamond Ge and O₂ molecules.", "No moments survive from a start with parallel spins.", "The band gap is direct, at Γ."]}, "run_times": {"relaxation_and_ground_state": ["The learned potential PET-MAD, first guess at the structure, which DFT may not use (20 atoms): 12 s on 4 vCPUs (AMD EPYC).", "r²SCAN single point (20 atoms, 36 k-points, spin-polarised): 15 s on 4 vCPUs (AMD EPYC).", "r²SCAN single point (20 atoms, 175 k-points): 10 s on 16 vCPUs (AMD EPYC).", "r²SCAN relaxation (20 atoms, 36 k-points, 5 steps): 9 s on 16 vCPUs (AMD EPYC).", "r²SCAN single point with band energies (20 atoms, 45 k-points, bands at 93 k-points): 13 s on 16 vCPUs (AMD EPYC).", "r²SCAN single point with band energies (20 atoms, 45 k-points, bands at 20 k-points): 15 s on 4 vCPUs (AMD EPYC).", "Together these used 11 vCPU-minutes."]}}